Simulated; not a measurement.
{"formula": "Ba3InSe4Br", "space_group": "I4/mcm", "property": "point defect", "of": {"defect": "N on Se's site"}, "method": {"name": "DD-RSH-CAM supercell at one k-point, with the atoms held where r²SCAN+rVV10 left them after a search in PBEsol, and corrected for its size", "program": "VASP 6.6.1, with our DFT code for the band gap and the permittivities, and pydefect 0.10.1 for the correction", "known_error": "Four deep acceptors' levels were 0.4 to 1.2 eV deeper than measured."}, "notes": ["Charges from +3 to −1 were calculated, in a supercell of 54 atoms whose images lie 9.7 Å apart. There, at one mean-value k-point, away from Γ, VASP relaxed 15 defect structures with PBEsol, and then, with r²SCAN+rVV10, the best at each charge that the defect held. A relaxation stops, often at its first step in the second functional, once it is predicted to gain under 4 meV more in the first or 8 meV in the second, and that gain is counted. One that runs out of steps may have up to 50 meV left. The size correction (after Kumagai and Oba) uses a static permittivity of 16 to 20 by axis.", "Only the nearest neighbours are listed, so longer bonds may be left out.", "The remaining notes are on the crystal's structure and ground state.", "The gap in r²SCAN+rVV10 is typically 20 to 30% too narrow, by our tests."], "caution": "Some of these results are doubtful; see the notes after them.", "structure": {"cell": {"a": 8.663, "c": 14.992}, "sites": [["Ba", "4a", 0, 0, 0.25], ["Ba", "8h", 0.1506, 0.6506, 0], ["In", "4b", 0, 0.5, 0.25], ["Se", "16l", 0.1614, 0.6614, 0.3578], ["Br", "4c", 0, 0, 0]], "relaxed_in": "r²SCAN+rVV10", "starting_structure": "a calculated one from the Open Quantum Materials Database"}, "values": {"host_band_gap_eV": 3.72, "stable_charges": [3, 2, 1, 0, -1], "transition_levels": [{"charges": "+3/+2", "above_valence_band_eV": 0.76, "below_conduction_band_eV": 2.96}, {"charges": "+2/+1", "above_valence_band_eV": 1.13, "below_conduction_band_eV": 2.59}, {"charges": "+1/0", "above_valence_band_eV": 1.64, "below_conduction_band_eV": 2.08}, {"charges": "0/-1", "above_valence_band_eV": 1.87, "below_conduction_band_eV": 1.86}]}, "ground_state": {"method": "r²SCAN+rVV10", "program": "our DFT code", "energy_above_hull_meV_per_atom": 0, "magnetic_order": "none"}, "notes_on_the_results": {"notes": ["VASP then ran DD-RSH-CAM on five of the defect's structures and on the perfect cell, with the atoms held. Those are the states that were stable in r²SCAN or might become so, and the hybrid hasn't tested any other charge. The valence-band top is the perfect cell's highest level, moved by r²SCAN's step from its k-point to the true top, and the gap of 3.7 eV is DD-RSH-CAM's by our DFT code. DD-RSH-CAM's share of exact exchange falls from 100% at short range to 19% at long range, which is the inverse of the crystal's electronic permittivity, and is half way between at 0.4 Å.", "As the Fermi level rises through the gap, the defect's charge goes from +3 to +2, then +1, then 0, then −1. (+3/+2) lies 0.76 eV above the valence-band top and 2.96 eV below the conduction-band bottom. (+2/+1) lies 1.13 eV above the valence-band top and 2.59 eV below the conduction-band bottom. (+1/0) lies 1.64 eV above the valence-band top and 2.08 eV below the conduction-band bottom. (0/−1) lies 1.87 eV above the valence-band top and 1.86 eV below the conduction-band bottom.", "Counting from the valence-band top, the study from r²SCAN+rVV10's energies, in HSE06's gap of 3.1 eV, has (+3/+2) at 0.33 eV; (+2/+1) at 0.54 eV; (+1/0) at 1.10 eV; (0/−1) at 1.23 eV. That puts (+3/+2) 2.82 eV, (+2/+1) 2.61 eV, (+1/0) 2.05 eV and (0/−1) 1.92 eV below HSE06's conduction-band bottom.", "At a charge of −1, it has 1 In at 2.08 Å and 3 Ba at 2.51 to 2.76 Å, where Se had 1 In at 2.55 Å and 3 Ba at 3.14 to 3.44 Å, and lies 0.7 Å off the site, and one Ba atom has moved 0.8 Å towards the defect's site. At a charge of 0, with one unpaired electron and 85% of the atoms' spin on one N, it has 1 In at 2.13 Å and 3 Ba at 2.71 to 2.94 Å, where Se had 1 In at 2.55 Å and 3 Ba at 3.14 to 3.44 Å, and lies 0.6 Å off the site. At a charge of +1, it has 1 Se at 1.92 Å, 1 In at 2.19 Å and 1 Ba at 2.79 Å, where Se had 1 In at 2.55 Å and 3 Ba at 3.14 to 3.44 Å (of which 2 Ba are now 4.24 to 4.60 Å away), and lies 1.0 Å off the site, and one Se atom has moved 1.1 Å towards the defect's site. At a charge of +2, with one unpaired electron and 78% of the atoms' spin on one N, it has 1 Se at 1.83 Å, 1 In at 2.27 Å and 1 Ba at 3.30 Å, where Se had 1 In at 2.55 Å and 3 Ba at 3.14 to 3.44 Å (of which 2 Ba are now 4.27 to 4.65 Å away), and lies 1.1 Å off the site, and one Se atom has moved 1.2 Å towards the defect's site. At a charge of +3, it has 1 Se at 1.92 Å, 1 In at 2.15 Å and 1 Ba at 2.76 Å, where Se had 1 In at 2.55 Å and 3 Ba at 3.14 to 3.44 Å (of which 2 Ba are now 4.13 to 4.67 Å away), and lies 1.1 Å off the site, and one Se atom has moved 1.2 Å towards the defect's site, and two Se have formed a bond of 2.38 Å.", "At a charge of +3 at least one starting structure didn't settle, or rearranged the whole cell, and is left out.", "The charge 0 is stable by only 0.12 eV, which is within this method's error, so it may not be stable at all. In the study in r²SCAN, the last hole at a charge of +3 is bound hardly more deeply, if at all, than one that traps itself in the perfect crystal, which gains 0.37 eV with its self-interaction avoided. So it may belong or pass to the host, and that charge may not be stable."]}, "run_times": {"this_property": ["Our DFT code, r²SCAN DFPT permittivity and Born charges with their ground state (18 atoms, 32 k-points, further k-points of its own for the field's response): 26 s on 16 vCPUs (AMD EPYC).", "Our DFT code, RPA@r²SCAN dielectric matrix at one q-point with its ground state (18 atoms, 1 k-point, 2,347 empty bands, 100 eV screening cutoff): 78 s on 16 vCPUs (Intel Xeon).", "Our DFT code, DD-RSH-CAM single point (18 atoms, 16 k-points): 91 s on 16 vCPUs (Intel Xeon).", "Our DFT code, DD-RSH-CAM's screened stand-in single point with band energies (18 atoms, 16 k-points, bands at 2 k-points): 3.4 min on 16 vCPUs (Intel Xeon).", "Our DFT code, r²SCAN single point, 2 runs (18 atoms): 13 s (16 k-points) and 21 s (75 k-points) on 4 vCPUs (AMD EPYC).", "Our DFT code, r²SCAN single point with band energies (18 atoms, 16 k-points, bands at 37 k-points): 15 s on 16 vCPUs (AMD EPYC).", "Our DFT code, r²SCAN single point with band energies, 2 runs (18 atoms, 16 k-points): 19 s (bands at 6 k-points) and 26 s (bands at 13 k-points) on 4 vCPUs (AMD EPYC).", "Our DFT code, HSE06 single point with band energies (18 atoms, 16 k-points, bands at 2 k-points): 2.0 min on 16 vCPUs (Intel Xeon).", "Our DFT code, r²SCAN single point with band energies (18 atoms, 32 k-points, bands at 4 k-points): 9 s on 4 vCPUs (AMD EPYC).", "Our DFT code, r²SCAN DFPT Γ-point phonons, permittivity and Born charges with their ground state (18 atoms, 32 k-points, further k-points of its own for the field's response): 92 s on 16 vCPUs (Intel Xeon).", "pydefect, finite-size charge corrections, 20 runs: 1 to 3 s each on 4 vCPUs (AMD EPYC), summing to 42 s.", "Its runs, timed or not, include those on the perfect crystal, and the semilocal search for the defect's structures."]}}